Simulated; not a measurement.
{"formula": "Ti4InC2", "space_group": "R-3m", "property": "orbital make-up of the electronic states", "method": {"name": "r²SCAN, with Löwdin's projections of the states", "program": "our DFT code", "known_error": "In our tests on 61 crystals, our DFT code and VASP agreed within 0.05 eV on a centre and 1 point on a share nine times in ten, but another choice of orbitals often changes a share by 10 to 60% of itself, and typically moves a centre by 0.1 eV, or by 0.3 for an early metal's d and 0.7 for a metal's p."}, "notes": ["Our DFT code projects the states on free atoms' orbitals, made orthogonal by Löwdin's method, and our own script averages over energy, so counts and shares are approximate.", "A shell's centre is the mean energy of the middle 80% of its filled states, over all its element's atoms, and its marks are the means around their 10% and 90% points. Its count includes its share of the bonds, so a formally empty shell has one too.", "Energies are from the Fermi level, and states are counted down to −17 eV. A shell may have gaps between its marks, so its centre is a mean and needn't be a level. Weight in a distant band can pull a mark far out, and the centre too.", "Densities of states are of both spins, and are converged to about 5%, except beside narrow peaks and in dips. Those at the Fermi level are averaged over about 0.1 eV, so beside a steep edge they take in its tail.", "The rest of the states lies in shells that aren't named, such as most elements' outer s, or in no orbital, as between the atoms. Most metals' empty p shells aren't projected on, so their neighbours' counts and shares take in part of that weight.", "These states are calculated without spin–orbit coupling, which would split In 5p."], "values": {"filled_shells": {"Ti 3d": {"electrons_per_atom": 2.8, "centre_eV": -2.17, "lower_mark_eV": -6.2, "upper_mark_eV": -0.5}, "In 5s": {"electrons_per_atom": 1.2, "centre_eV": -5.65, "lower_mark_eV": -8.8, "upper_mark_eV": -2.1}, "In 5p": {"electrons_per_atom": 2.4, "centre_eV": -3.02, "lower_mark_eV": null, "upper_mark_eV": -0.8}, "C 2p": {"electrons_per_atom": 3.4, "centre_eV": -3.55, "lower_mark_eV": -4.9, "upper_mark_eV": -2.4}}, "states_at_the_fermi_level_per_eV_per_atom": 0.49, "mean_states_per_eV_per_atom_in_ranges_from_the_fermi_level": {"−1.5 to 0 eV": 0.67, "−0.3 to 0 eV": 0.33, "0 to 0.3 eV": 0.74, "0 to 1.5 eV": 0.69}, "shares_at_the_fermi_level_percent": {"Ti 3d": 80, "In 5p": 5, "C 2p": 4, "In 5s": 1, "the rest": 9}, "states_at_the_fermi_level_per_eV_per_atom_of_its_element": {"Ti 3d": 0.69, "In 5s": 0.025, "In 5p": 0.18, "C 2p": 0.077}}, "structure": {"cell": {"a": 3.099, "c": 35.941}, "sites": [["Ti", "6c", 0, 0, 0.1313], ["Ti", "6c", 0, 0, 0.2653], ["In", "3a", 0, 0, 0], ["C", "6c", 0, 0, 0.4319]], "relaxed_in": "r²SCAN", "starting_structure": "a calculated one from the Alexandria database"}, "ground_state": {"method": "r²SCAN", "program": "our DFT code", "energy_above_hull_meV_per_atom": 43, "magnetic_order": "none"}, "notes_on_the_results": {"notes": ["Part of In 5p lies far down, among the s bands, which pull its lower mark down to −7.4 eV, so that isn't given as a value.", "Within 1.5 eV of the Fermi level the density of states, per eV and atom and averaged over about 0.1 eV, is highest (0.94) at +1.20 eV. Within 1.5 eV of the Fermi level it is lowest (0.32) at −0.15 eV."]}, "run_times": {"this_property": ["Our DFT code, r²SCAN single point with density of states (7 atoms, 13×13×13 k-mesh, 24×24×24 k-mesh for the density of states): 36 s on 16 vCPUs (AMD EPYC)."]}}